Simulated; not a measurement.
{"formula": "Cu2CdIn2Se5", "space_group": "Cm", "property": "Seebeck coefficient against doping and temperature", "of": {"carriers": "electrons"}, "method": {"name": "Boltzmann equation at a constant relaxation time, on r²SCAN's bands with spin–orbit coupling and without rVV10", "program": "The DFT code and BoltzTraP2 26.3.1", "known_error": "In our tests on six undoped semimetals at 300 K, it had the wrong sign in four, and missed the measured coefficients by 9 to 177 μV/K. In later tests with the DFT code on ScAs and WSi₂, whose bands overlap by over 1 eV, it had the right signs, and missed their small coefficients by up to 7 μV/K. In our tests on 18 doped crystals with gaps under 1 eV in r²SCAN, it missed 76 measured coefficients by 24 μV/K in the median, and nine in ten by under 100. Our checks add no k-points between the lines that a note describes, so a value can occasionally be off by several times what they show, above all where many bands cross near an edge, as in a supercell."}, "notes": ["The undoped values hang on the gap, and the coefficient above all on the assumption that electrons and holes have the same relaxation time.", "Each mass is that of one parabolic band with as many electrons and the same conductivity or Seebeck coefficient. Those are of the electrons alone, and count the undoped crystal's own among them.", "The values without an axis are for grains of all orientations side by side. In so low a symmetry the axes are the conductivity's principal ones, which are found anew at each doping and temperature.", "While one sign of carrier conducts, the coefficient depends on how the relaxation time changes with energy, and not on its length. The second set of values has scattering in proportion to the density of states, which in doped crystals missed measurements by more, nearly always falling short, and sometimes had the wrong sign.", "Doping only moves the Fermi level in the static crystal's bands, which is crude at 10²¹ per cm³. Phonon drag and polarons are left out, and whether the crystal can be so doped or so heated isn't calculated.", "The remaining notes are on the crystal's structure and ground state.", "r²SCAN+rVV10 puts Cu's and Ag's filled d levels too high, so such a compound's gap is typically 0.6 to 1.1 eV too narrow, and can close."], "caution": "Some of these results are doubtful; see the notes after them.", "values": {"net_doping_per_cm3": [1e+18, 1e+19, 1e+20, 1e+21], "seebeck_coefficient_microvolt_per_K": {"300 K": [-48, -51, null, null], "600 K": [-52, -76, null, null], "900 K": [-58, -73, null, null]}, "seebeck_coefficient_with_scattering_by_density_of_states_microvolt_per_K": {"300 K": [-39, -7, null, null], "600 K": [-37, -21, null, null], "900 K": [-35, -28, null, null]}, "seebeck_coefficient_by_axis_microvolt_per_K": {"best conducting": {"300 K": [5, -52, null, null], "600 K": [13, -83, null, null], "900 K": [4, -86, null, null]}, "second": {"300 K": [null, -46, null, null], "600 K": [-75, -47, null, null], "900 K": [-78, -28, null, null]}, "third": {"300 K": [-101, -56, null, null], "600 K": [-115, -99, null, null], "900 K": [-117, -112, null, null]}}, "conductivity_over_relaxation_time_1e18_per_ohm_m_s": {"300 K": [0.95, 2.4, null, null], "600 K": [2.1, 2.8, null, null], "900 K": [3.5, 3.9, null, null]}, "conductivity_over_relaxation_time_by_axis_1e18_per_ohm_m_s": {"best conducting": {"300 K": [1.2, 2.7, null, null], "600 K": [2.4, 3.0, null, null], "900 K": [3.9, 4.2, null, null]}, "second": {"300 K": [0.96, 2.4, null, null], "600 K": [2.1, 2.8, null, null], "900 K": [3.7, 4.1, null, null]}, "third": {"300 K": [0.72, 2.2, null, null], "600 K": [1.7, 2.5, null, null], "900 K": [2.9, 3.5, null, null]}}, "undoped_seebeck_coefficient_microvolt_per_K": {"300 K": -34, "600 K": -47, "900 K": -56}, "undoped_seebeck_coefficient_with_scattering_by_density_of_states_microvolt_per_K": {"300 K": null, "600 K": -39, "900 K": -36}, "undoped_seebeck_coefficient_by_axis_microvolt_per_K": {"best conducting": {"300 K": 31, "600 K": 22, "900 K": 8}, "second": {"300 K": null, "600 K": -73, "900 K": -76}, "third": {"300 K": -107, "600 K": -117, "900 K": -118}}, "undoped_conductivity_over_relaxation_time_1e18_per_ohm_m_s": {"300 K": 0.88, "600 K": 2.0, "900 K": 3.5}, "undoped_conductivity_over_relaxation_time_by_axis_1e18_per_ohm_m_s": {"best conducting": {"300 K": 1.1, "600 K": 2.4, "900 K": 3.9}, "second": {"300 K": 0.87, "600 K": 2.1, "900 K": 3.6}, "third": {"300 K": 0.62, "600 K": 1.6, "900 K": 2.9}}, "undoped_carriers_of_each_sign_per_cm3": {"300 K": 2.1e+18, "600 K": 7.2e+18, "900 K": 1.6e+19}, "fermi_level_above_the_conduction_band_bottom_eV": {"300 K": [0.08, 0.19, null, null], "600 K": [0.14, 0.2, null, null], "900 K": [0.2, 0.23, null, null]}, "conductivity_mass_in_electron_masses": {"300 K": [0.081, 0.12, null, null], "600 K": [0.12, 0.13, null, null], "900 K": [0.15, 0.16, null, null]}, "seebeck_mass_in_electron_masses": {"300 K": [0.061, 0.081, null, null], "600 K": [0.082, 0.09, null, null], "900 K": [0.1, 0.11, null, null]}, "highest_power_factor_over_relaxation_time_1e10_W_per_m_K2_s": {"300 K": null, "600 K": 2.3, "900 K": 5.0}, "doping_at_that_power_factor_per_cm3": {"300 K": null, "600 K": 4e+19, "900 K": 9e+19}, "seebeck_coefficient_at_that_power_factor_microvolt_per_K": {"300 K": null, "600 K": -59, "900 K": -69}, "gap_of_these_bands_eV": 0.0}, "structure": {"cell": {"a": 21.541, "b": 4.139, "c": 5.826, "beta": 105.61}, "sites": [["Cu", "2a", 0, 0, 0], ["Cu", "2a", 0.1914, 0, 0.1984], ["Cd", "2a", 0.4007, 0, 0.417], ["In", "2a", 0.5951, 0, 0.6087], ["In", "2a", 0.7939, 0, 0.8169], ["Se", "2a", 0.0953, 0, 0.3332], ["Se", "2a", 0.288, 0, 0.5324], ["Se", "2a", 0.4988, 0, 0.7927], ["Se", "2a", 0.6948, 0, 0.9895], ["Se", "2a", 0.9031, 0, 0.1385]], "relaxed_in": "r²SCAN+rVV10", "starting_structure": "a calculated one, made by putting other elements into a structure from the Materials Project or the Crystallography Open Database and relaxing it with the learned potential PET-OMat"}, "ground_state": {"method": "r²SCAN+rVV10", "program": "dft", "energy_above_hull_meV_per_atom": 11, "magnetic_order": "none"}, "notes_on_the_results": {"notes": ["The undoped crystal's own electrons and holes change the coefficient by 10 μV/K or more up to 10¹⁸ per cm³ at 300 K, up to 10¹⁹ at 600 K and up to 10¹⁹ at 900 K, and the second set's often at heavier doping and lower temperature too. Those values hang on the gap, and on giving electrons and holes the same relaxation time. r²SCAN can close a real gap.", "The bands have next to no gap or overlap, against a gap or overlap of under 0.05 eV without spin–orbit coupling. A narrow gap or an overlap can change much with the method, and these results with it.", "Within 0.3 eV of their bottom, the conduction bands have minima at Γ (one valley).", "The sums count the calculated bands' states within 1.2 eV of the band edges, with BoltzTraP2's limit on the Fermi function's argument (fd._FD_XMAX) set to 60. For the second set, our script finds the mean squared velocity at each energy in bins of 0.005 meV, on up to eight randomly shifted k-meshes.", "BoltzTraP2 interpolated the bands from 1,088 k-points that symmetry leaves distinct, and misses further points near the edges by about 2 meV. The crystal's lattice planes lie up to 10.4 Å apart, so each k-point near a band edge was put on a line of 16 across the zone, at right angles to those planes. As a check, the sums were repeated with lines of half as many, and with a Fourier series that is smoother from one line to the next, and on a coarser mesh of the interpolated bands, each time with other random shifts. That changes the given tables of Seebeck coefficients and conductivities by 5% or less, with a coefficient's size taken as at least 86 μV/K and at most 500. Any that it changes by over 5%, or doesn't give, is null, as is an axis's coefficient wherever its conductivity is. So is any mass or power factor that rests on one, or itself changes by over 10%, or whose best doping isn't settled.", "If the real crystal has a gap, even HSE06 may leave it too narrow or closed, since the structure was relaxed without one, which can move the bonds that set it.", "A Seebeck coefficient is also null where the Fermi level would lie over 0.5 eV beyond the gap, which wasn't calculated.", "The highest power factor is sought among the dopings of 10¹⁷ to 10²¹ per cm³ that give the coefficient the carriers' own sign, and leave the Fermi level within 0.5 eV of the gap. At 900 K it is still rising at one of those limits. At 600 and 900 K its coefficient is under 100 μV/K in size, so the carriers' own conduction of heat would leave a poor thermoelectric."]}, "run_times": {"this_property": ["r²SCAN single point (10 atoms, 40 k-points): 14 s on 4 vCPUs (AMD EPYC).", "r²SCAN single point (10 atoms, 405 k-points): 22 s on 16 vCPUs (AMD EPYC).", "r²SCAN single point with band energies (10 atoms, 192 k-points, bands at 283 k-points): 30 s on 16 vCPUs (AMD EPYC).", "r²SCAN single point with band energies (10 atoms, 192 k-points, bands at 16 k-points): 45 s on 4 vCPUs (AMD EPYC).", "r²SCAN+SOC single point with band energies, 8 runs (10 atoms, 200 k-points): from 65 s (bands at 50 k-points) to 6.1 min (bands at 192 k-points) on 16 vCPUs, summing to 26 min.", "BoltzTraP2, band interpolation and Boltzmann transport, 4 runs (10 atoms, 14 bands): from 43 s to 80 s (both of those: 1,088 irreducible k-points) on 4 vCPUs (AMD EPYC), summing to 3.9 min.", "BoltzTraP2, band interpolation and search for valleys (10 atoms, 14 bands, 328 irreducible k-points): 20 s on 4 vCPUs (AMD EPYC).", "Together these used 7.6 vCPU-hours."]}}